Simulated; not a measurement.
{"material": "amorphous SiO₂/largely crystalline HfO₂ with an oxide layer of 50% Ho and 50% Lu", "family": "dipole layers between amorphous silica and largely crystalline hafnia", "design": {"dopant": "Lu", "codopant": "Ho", "share": 50}, "added_cations_1e14_per_cm2": {"Ho": 3.63, "Lu": 3.63}, "method": "Learned potentials made this structure. NEP89 quenched the two films, and PET-MAD relaxed them, and then, with every mass set to 25 u, melted the middle of the stack at 5000 K, held it at 3200 K for 4.5 ps, cooled it to 1400 K in 9 ps and then to 100 K, and relaxed it. r²SCAN in our DFT code at 500 eV (PAW, Γ point, dipole correction) then relaxed it for up to 12 steps, towards 0.12 eV/Å. Atoms tagged 0 stayed where the potentials put them, and those tagged 2 moved as one body. The undoped stacks' and crystalline oxides' values were calculated beforehand in our DFT code, with the same PAW files. A threshold shift is the vacuum step of a blank, which is the same stack with a layer of HfO₂, less this stack's. The learned potential is poor for open 4f shells, so it melted Y in place of Ho, and only the DFT relaxation tells the two apart. There Ho is trivalent, with its 4f electrons held in the core, so their levels are left out of the gap.", "check_against_measurements": "This method missed its check: for six elements, differences between mean shifts were 0.32 V off, where 0.25 was allowed and predicting no change gives 0.44. That supports a large change's direction, and not its size. The other quantities are unchecked. No measured shift was compared for Ho. No measured shift was compared for Lu.", "limits": "There is no silicon channel, gate metal or fixed charge, and the layer was put at the interface by hand. The potentials have no explicit long-range electrostatics. PET-MAD's energies favour large dipoles more than r²SCAN's do, so it probably exaggerates differences between layers. The slab's free faces can set its gap. The melt's height is fixed by an assumed volume for each oxide, which the added thickness mostly repeats.", "note": "This is one small glass. Its step scatters from glass to glass by 0.6 to 1.2 V, depending on the layer, so only the mean of many is a prediction. A state's shares are as our DFT code divides it among the atoms, and another division would give other shares.", "caution": "Some of these results are doubtful; see the notes after them.", "zero_of_the_shifts": "The blank only adds HfO₂ to HfO₂, which should shift nothing, yet its vacuum step lies 0.26 ± 0.05 V from that of the stack with no layer, for an unknown cause. So the zero of these shifts is unsure by about that much, and those from the blank were mostly more negative than the measured ones. This layer's mean shift is negative from the blank and positive from the stack with no layer, so the calculation doesn't show which way it moves a threshold.", "threshold_shift_of_all_cells_V": {"mean": -0.219, "standard_error": 0.072, "cells": 128, "mean_from_the_stack_with_no_layer": 0.046}, "r2SCAN": {"vacuum_step_hafnia_less_silica_eV": -0.975, "slab_gap_eV": 3.935, "highest_filled_state_shares": {"Si": 0.03, "O": 0.93, "Hf": 0.01, "Lu": 0.03, "Ho": 0.0}, "lowest_empty_state_shares": {"Si": 0.0, "O": 0.39, "Hf": 0.61, "Lu": 0.0, "Ho": 0.0}, "threshold_shift_V": -1.117, "largest_force_left_eV_per_angstrom": 0.112, "dopants": {"Ho": {"effective_coordination_number": 5.39, "oxygen_bond_angstrom": 2.26, "share_of_its_oxygens_on_Si": 0.56, "share_of_its_oxygens_on_Hf": 0.38}, "Lu": {"effective_coordination_number": 5.26, "oxygen_bond_angstrom": 2.207, "share_of_its_oxygens_on_Si": 0.36, "share_of_its_oxygens_on_Hf": 0.59}}, "Si_O_Si_bridges": 42, "oxygens_on_one_Si": 12, "O_O_bonds": 0}, "structure_from_the_learned_potentials": {"cell_angstrom": [10.5, 10.5, 29.0], "elements": "Si O Si Si Si O O O O Si O O Si O O O O O Si O O Si O O Si Si O Si O Si O O O O Si O O Si O Si O O O Si Si O Si Si Si O Si O O O Si O O O O O O O O Si O O O O O Si O O O Hf Hf Hf Hf Hf Hf O Hf O Hf O O O O O Hf Hf O O O O Hf O O O Hf O O O O O Hf O O O O Hf Hf Hf Hf O O O O O O O O Hf O Hf O O O Hf O O O O Hf O O O O Hf O Hf O O Hf O Lu O Lu O O O O O O Lu O O O Ho Ho Lu O Ho Ho O", "tags": "11110110001110111110001100100110001001000111100100111100011001000011011112122121111121212221122221111212121121221211221111211221112211222222122211111111111111111111", "positions_angstrom": [[8.848, 8.786, 12.026], [8.195, 10.223, 11.602], [5.525, 8.95, 11.209], [2.139, 7.021, 9.537], [8.864, 7.868, 6.428], [10.052, 8.838, 13.049], [1.234, 5.688, 9.933], [5.533, 2.681, 6.765], [7.373, 4.471, 6.125], [2.384, 2.802, 8.98], [4.177, 0.001, 14.787], [9.449, 4.392, 10.434], [4.593, 4.65, 11.798], [10.433, 10.126, 8.656], [4.406, 9.941, 10.466], [8.721, 1.403, 9.762], [9.09, 8.012, 10.548], [3.46, 1.82, 9.808], [7.882, 7.615, 9.513], [9.747, 3.645, 5.476], [7.304, 3.575, 8.569], [9.928, 2.061, 5.856], [5.897, 4.852, 12.676], [7.67, 7.877, 12.745], [4.35, 5.27, 8.885], [6.373, 3.944, 7.275], [2.288, 7.794, 10.977], [0.784, 9.171, 7.644], [3.167, 4.187, 8.766], [2.234, 3.311, 13.154], [1.116, 3.838, 12.022], [6.188, 0.344, 5.746], [8.029, 0.079, 7.592], [1.421, 7.861, 8.329], [0.6, 4.31, 10.568], [2.064, 2.247, 7.517], [4.922, 0.519, 8.099], [7.759, 2.293, 13.752], [10.311, 8.581, 6.507], [8.949, 4.845, 6.258], [3.718, 6.763, 8.964], [3.311, 5.633, 12.016], [8.106, 8.533, 16.136], [8.468, 4.649, 9.122], [4.749, 0.812, 9.665], [1.906, 10.106, 6.96], [2.13, 1.106, 6.384], [7.725, 1.134, 10.997], [5.07, 1.144, 6.599], [5.334, 5.141, 7.616], [3.418, 7.181, 15.215], [5.781, 9.741, 12.6], [6.136, 1.282, 10.466], [7.668, 5.987, 9.635], [7.746, 10.481, 5.986], [3.649, 1.097, 5.8], [9.071, 6.394, 5.752], [5.07, 4.772, 10.254], [3.25, 6.08, 17.955], [9.815, 1.931, 7.485], [0.899, 1.515, 5.385], [4.072, 2.737, 15.915], [9.45, 4.824, 7.815], [9.256, 0.728, 8.424], [8.181, 7.773, 7.912], [7.981, 8.925, 5.546], [3.821, 3.298, 12.401], [7.981, 2.259, 12.116], [8.751, 1.072, 5.269], [3.31, 7.237, 12.128], [6.594, 8.484, 10.034], [0.981, 3.018, 9.672], [3.536, 8.554, 18.738], [6.902, 9.216, 23.302], [8.367, 7.923, 18.098], [8.652, 6.632, 22.203], [5.15, 1.38, 22.201], [3.208, 4.972, 19.657], [5.15, 6.63, 22.204], [6.376, 3.341, 19.162], [7.068, 5.15, 19.623], [6.6, 3.474, 16.681], [2.756, 0.958, 15.729], [1.619, 6.54, 20.03], [1.649, 0.011, 23.672], [3.72, 3.566, 18.403], [10.405, 5.223, 21.724], [0.754, 5.412, 17.745], [10.401, 9.219, 23.303], [1.65, 6.63, 22.208], [10.398, 10.473, 21.719], [1.624, 1.095, 20.091], [3.578, 0.77, 17.653], [3.399, 10.468, 21.717], [10.401, 3.967, 23.305], [6.902, 2.493, 21.913], [1.648, 2.817, 23.728], [5.189, 6.064, 19.928], [10.202, 1.491, 15.975], [3.876, 5.629, 15.341], [8.711, 6.482, 19.994], [8.652, 8.068, 23.73], [1.392, 2.434, 16.324], [5.15, 0.009, 23.674], [6.915, 10.417, 19.591], [10.402, 7.749, 21.913], [9.256, 3.228, 16.667], [8.849, 4.0, 19.316], [8.649, 0.009, 23.678], [3.176, 10.404, 19.435], [8.652, 1.381, 22.202], [3.401, 9.216, 23.301], [10.356, 0.143, 19.555], [1.651, 8.07, 23.731], [5.052, 0.772, 19.989], [7.235, 6.166, 17.809], [6.903, 10.466, 21.717], [3.4, 7.743, 21.916], [6.472, 8.709, 18.679], [8.791, 9.319, 19.498], [4.698, 7.969, 15.868], [5.096, 2.36, 17.692], [10.4, 2.501, 21.91], [8.141, 2.499, 18.171], [9.515, 6.209, 14.628], [6.902, 7.743, 21.914], [8.648, 5.259, 23.674], [1.677, 7.486, 18.13], [8.515, 1.31, 20.051], [1.245, 9.351, 18.976], [5.151, 2.817, 23.727], [3.397, 5.216, 21.721], [0.063, 5.038, 19.575], [9.659, 0.959, 17.812], [6.898, 5.217, 21.719], [3.4, 2.494, 21.914], [5.149, 5.258, 23.677], [3.4, 3.965, 23.304], [8.652, 2.818, 23.73], [1.648, 1.382, 22.199], [2.023, 7.526, 16.009], [5.151, 8.068, 23.728], [6.901, 3.965, 23.302], [1.651, 5.26, 23.684], [4.554, 0.99, 13.084], [6.159, 2.05, 13.939], [2.364, 4.355, 16.467], [6.789, 6.146, 14.827], [1.563, 3.902, 19.993], [0.961, 10.407, 15.654], [3.087, 7.68, 13.66], [4.814, 7.582, 11.659], [10.244, 7.768, 17.458], [5.042, 7.314, 17.961], [1.958, 4.243, 14.383], [2.403, 1.735, 13.612], [6.753, 1.002, 17.904], [6.514, 8.387, 14.644], [10.359, 8.175, 15.154], [8.388, 5.094, 16.041], [7.987, 3.841, 14.209], [8.022, 5.726, 13.02], [5.523, 4.159, 14.84], [8.769, 1.317, 14.536]]}, "structure_after_r2SCAN": {"cell_angstrom": [10.5, 10.5, 29.0], "elements": "Si O Si Si Si O O O O Si O O Si O O O O O Si O O Si O O Si Si O Si O Si O O O O Si O O Si O Si O O O Si Si O Si Si Si O Si O O O Si O O O O O O O O Si O O O O O Si O O O Hf Hf Hf Hf Hf Hf O Hf O Hf O O O O O Hf Hf O O O O Hf O O O Hf O O O O O Hf O O O O Hf Hf Hf Hf O O O O O O O O Hf O Hf O O O Hf O O O O Hf O O O O Hf O Hf O O Hf O Lu O Lu O O O O O O Lu O O O Ho Ho Lu O Ho Ho O", "tags": "11110110001110111110001100100110001001000111100100111100011001000011011112122121111121212221122221111212121121221211221111211221112211222222122211111111111111111111", "positions_angstrom": [[8.736, 8.888, 11.982], [8.075, 10.317, 11.562], [5.491, 8.994, 11.211], [2.134, 7.022, 9.51], [8.864, 7.868, 6.428], [9.935, 8.976, 12.996], [1.204, 5.71, 9.875], [5.533, 2.681, 6.765], [7.373, 4.471, 6.125], [2.384, 2.802, 8.98], [3.99, 0.14, 14.709], [9.414, 4.412, 10.396], [4.509, 4.705, 11.756], [10.433, 10.126, 8.656], [4.372, 9.952, 10.435], [8.706, 1.435, 9.739], [9.016, 8.088, 10.528], [3.425, 1.815, 9.814], [7.831, 7.64, 9.5], [9.747, 3.645, 5.476], [7.304, 3.575, 8.569], [9.928, 2.061, 5.856], [5.777, 4.956, 12.658], [7.53, 7.999, 12.666], [4.35, 5.27, 8.885], [6.373, 3.944, 7.275], [2.246, 7.868, 10.901], [0.784, 9.171, 7.644], [3.167, 4.187, 8.766], [2.112, 3.407, 13.08], [1.014, 3.889, 11.956], [6.188, 0.344, 5.746], [8.029, 0.079, 7.592], [1.421, 7.861, 8.329], [0.553, 4.34, 10.496], [2.064, 2.247, 7.517], [4.922, 0.519, 8.099], [7.592, 2.47, 13.646], [10.311, 8.581, 6.507], [8.949, 4.845, 6.258], [3.718, 6.763, 8.964], [3.233, 5.703, 11.898], [7.884, 8.728, 15.974], [8.442, 4.673, 9.108], [4.716, 0.822, 9.652], [1.906, 10.106, 6.96], [2.13, 1.106, 6.384], [7.66, 1.235, 10.948], [5.07, 1.144, 6.599], [5.334, 5.141, 7.616], [3.19, 7.326, 15.115], [5.687, 9.842, 12.584], [6.085, 1.343, 10.407], [7.633, 6.01, 9.624], [7.746, 10.481, 5.986], [3.649, 1.097, 5.8], [9.071, 6.394, 5.752], [5.071, 4.764, 10.24], [2.908, 6.282, 17.809], [9.815, 1.931, 7.485], [0.899, 1.515, 5.385], [3.857, 2.9, 15.775], [9.45, 4.824, 7.815], [9.256, 0.728, 8.424], [8.181, 7.773, 7.912], [7.981, 8.925, 5.546], [3.707, 3.377, 12.351], [7.855, 2.414, 12.016], [8.751, 1.072, 5.269], [3.231, 7.302, 12.061], [6.522, 8.49, 10.006], [0.964, 3.039, 9.631], [3.21, 8.779, 18.594], [6.52, 9.479, 23.102], [8.05, 8.131, 17.981], [8.27, 6.895, 22.004], [4.768, 1.643, 22.001], [2.848, 5.174, 19.484], [4.768, 6.893, 22.005], [6.039, 3.541, 19.011], [6.708, 5.351, 19.435], [6.384, 3.657, 16.577], [2.511, 1.093, 15.576], [1.241, 6.775, 19.834], [1.267, 0.274, 23.472], [3.386, 3.758, 18.252], [10.023, 5.486, 21.524], [0.396, 5.594, 17.532], [10.019, 9.482, 23.103], [1.268, 6.893, 22.008], [10.015, 10.736, 21.519], [1.258, 1.347, 19.896], [3.272, 0.969, 17.512], [3.017, 10.731, 21.517], [10.019, 4.23, 23.105], [6.52, 2.756, 21.713], [1.266, 3.08, 23.529], [4.829, 6.285, 19.755], [9.973, 1.661, 15.85], [3.676, 5.786, 15.278], [8.342, 6.728, 19.8], [8.27, 8.331, 23.53], [1.167, 2.585, 16.173], [4.768, 0.272, 23.474], [6.57, 10.646, 19.41], [10.02, 8.012, 21.713], [9.03, 3.39, 16.519], [8.492, 4.253, 19.086], [8.267, 0.272, 23.478], [2.812, 10.637, 19.277], [8.27, 1.644, 22.003], [3.019, 9.479, 23.102], [10.012, 0.36, 19.376], [1.268, 8.333, 23.532], [4.7, 1.047, 19.793], [6.879, 6.394, 17.644], [6.521, 10.729, 21.518], [3.018, 8.006, 21.716], [6.153, 8.947, 18.48], [8.443, 9.547, 19.352], [4.462, 8.134, 15.747], [4.778, 2.53, 17.581], [10.018, 2.764, 21.71], [7.822, 2.703, 17.968], [9.304, 6.398, 14.533], [6.52, 8.006, 21.714], [8.266, 5.522, 23.475], [1.381, 7.727, 17.975], [8.157, 1.55, 19.856], [0.926, 9.601, 18.795], [4.769, 3.08, 23.527], [3.015, 5.479, 21.522], [-0.294, 5.276, 19.367], [9.324, 1.121, 17.635], [6.516, 5.48, 21.519], [3.018, 2.757, 21.714], [4.767, 5.521, 23.477], [3.017, 4.228, 23.105], [8.27, 3.08, 23.531], [1.266, 1.645, 21.999], [1.771, 7.705, 15.861], [4.769, 8.331, 23.528], [6.519, 4.228, 23.103], [1.268, 5.523, 23.484], [4.421, 1.098, 13.014], [5.999, 2.222, 13.848], [2.114, 4.516, 16.345], [6.602, 6.296, 14.732], [1.186, 4.138, 19.814], [0.718, 10.549, 15.547], [2.901, 7.77, 13.553], [4.767, 7.643, 11.697], [9.938, 7.973, 17.364], [4.727, 7.522, 17.84], [1.816, 4.384, 14.263], [2.232, 1.835, 13.519], [6.432, 1.193, 17.714], [6.298, 8.489, 14.549], [10.102, 8.369, 15.079], [8.221, 5.299, 15.973], [7.834, 4.004, 14.133], [7.847, 5.864, 12.967], [5.335, 4.323, 14.782], [8.591, 1.458, 14.387]]}, "notes_on_the_results": {"known_limit": "Where our DFT code holds a lanthanide's 4f shell in the core, it uses pslibrary's PAW files with an added f projector. That projector was set by agreement with VASP, so a repeat in VASP isn't wholly independent. "}, "run_times": ["melt and quench of 2 cells with the learned potential PET-MAD, 64 runs (164 atoms): 3,390 to 8,119 s each on 4 vCPUs (AMD EPYC).", "r²SCAN relaxation in our DFT code, 128 runs (164 atoms): 139 to 1,400 s each on 16 vCPUs (AMD EPYC, Intel Xeon).", "HSE06 single point in our DFT code, 4 runs (164 atoms): 642 to 1,086 s each on 16 vCPUs (AMD EPYC, Intel Xeon)."]}